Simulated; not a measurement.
{"formula": "CaSnO3", "space_group": "R-3", "property": "self-trapping of a carrier as a small polaron", "of": {"carrier": "electron"}, "method": {"name": "r²SCAN supercell at one k-point, searched from several distortions in PBEsol, with the carrier's self-interaction avoided by taking its energy from an orbital of the distorted, neutral cell and its forces from a run with a twentieth of it, and corrected for the cell's size", "program": "VASP 6.6.1, with our DFT code for the permittivities, and pydefect 0.10.1 for the correction", "known_error": "In 34 cases in oxides and halides, of which only three were free holes, it agreed with measurement on whether a carrier traps itself."}, "notes": ["A starting distortion around a single atom was calculated for Sn and Ca, and for no other element.", "The values leave out spin–orbit coupling.", "The remaining notes are on the crystal's structure and ground state.", "A real form can lie above another if it is made at high pressure or temperature. DFT can also misrank two forms, as r²SCAN puts rutile above anatase, and hcp Co above bcc.", "The gap in r²SCAN is typically 20 to 30% too narrow, by our tests."], "values": {"trapping_energy_eV": 0.0}, "structure": {"cell": {"a": 5.502, "c": 15.3}, "sites": [["Ca", "6c", 0, 0, 0.1376], ["Sn", "6c", 0, 0, 0.3456], ["O", "18f", 0.0195, 0.3885, 0.924]], "relaxed_in": "r²SCAN", "starting_structure": "a measured one from the Crystallography Open Database"}, "ground_state": {"method": "r²SCAN", "program": "our DFT code", "energy_above_hull_meV_per_atom": 13, "magnetic_order": "none"}, "notes_on_the_results": {"notes": ["The supercell has 60 atoms, and its images lie 9.8 Å apart. In that cell, at one mean-value k-point, away from Γ, VASP relaxed three starting distortions with PBEsol, in which none bound the electron, and then the likeliest that hadn't stayed localised with r²SCAN. In r²SCAN, at that k-point, the undistorted cell's lowest empty orbital is 54% on O, 39% on Sn and 7% on Ca, counting only what lies within spheres about the atoms, which would miss much of it if it is s-like.", "No self-trapped electron was found. Held on a single Sn (one with 6 O neighbours), it costs 0.4 eV more than a free one in PBEsol. From the likeliest other starting structure it spread too far to count as localised in both functionals, even when the forces that it exerts on the atoms were artificially increased. So the trapping energy is given as 0. A large polaron, wider than the cell, isn't ruled out.", "The remaining notes are on the crystal's structure and ground state.", "The crystal lies 13 meV per atom above another structure of this formula, a measured one (COD 9015404) in space group Pnma."]}, "run_times": {"this_property": ["Our DFT code, r²SCAN DFPT Γ-point phonons, permittivity and Born charges with their ground state (10 atoms, 4×4×4 k-mesh, further k-points of its own for the field's response): 13 s on 16 vCPUs (AMD EPYC).", "pydefect, finite-size charge corrections, 2 runs: 3 to 4 s each on 4 vCPUs (AMD EPYC)."]}}